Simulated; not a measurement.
{"formula": "TaAl3", "space_group": "I4/mmm", "property": "barrier to an atom's migration", "of": {"atom": "Al", "mechanism": "interstitial", "path": "the easiest"}, "method": {"name": "r²SCAN in a supercell, on paths from nudged elastic bands in the learned potential PET-MAD", "program": "The DFT code, with UPET 0.3.1 and ASE 3.30 for the paths"}, "notes": ["The barrier is the least energy, above the lowest form of one isolated interstitial, at which the hops that were found join into an endless path. The energy to make the interstitial, its binding to other defects, and zero-point motion are left out.", "The supercell has 64 atoms and repeats every 10.8 Å, with the crystal's lattice held. The interstitial is neutral, since the crystal is a metal.", "The potential's own values, the hops' lengths, the neighbours at the saddle and the size corrections come from structures that the learned potential PET-MAD relaxed and DFT didn't. The potential was trained on r²SCAN.", "Each energy has its own size correction, for the strain between the defect and its periodic copies, which the potential finds in a cell of 320 atoms.", "An element's sites are numbered in the order in which the structure lists them.", "Fixed settings of the search for hops, unless a run says otherwise: BFGS relaxes the defect's forms to 0.015 eV/Å or for 150 steps, whichever comes first. A band starts with 5 to 9 images between its ends, and has springs of 1 eV/Å² and the improved tangent. FIRE moves it to 0.3 eV/Å or for 25 steps, and then, with its top image climbing and looser limits for the others, to 0.04 eV/Å or for 80 steps. A band that passes a resting place is split there. A top image that hasn't settled is then moved on its own, by BFGS. A hop is given up if its ends relax to other places, if over 0.12 eV/Å is left on its top image, or if an atom jumps over 2.2 Å between images. In a larger cell BFGS relaxes each form and saddle to 0.01 eV/Å or for 110 steps, with a saddle kept from moving along its band. Any band still running 120 minutes into the search is stopped, and so is any relaxation at 180 minutes.", "Fixed settings of DFT's correction of a hop: it takes up to 10 quasi-Newton steps, which start from the potential's force constants and move no atom over 0.2 Å. They end once the next is predicted to change the energy by under 0.02 eV, or 0.06 after the last that is allowed, and that change is added. A saddle whose first forces reach 0.15 eV/Å (rms) is also tested by a step off it, if any step is left.", "The values leave out spin–orbit coupling."], "caution": "Some of these results are doubtful; see the notes after them.", "values": {"barrier_eV": 1.24, "path_crosses_the_crystal": "in the ab plane", "hops_calculated_in_DFT": [{"between": "two like forms of the interstitial", "atoms_move_by_Å": [2.15, 2.15, 1.14, 1.14], "saddle_above_the_lowest_form_eV": 1.24}], "neighbours_of_the_atom_that_moves_farthest": {"at_the_limiting_saddle": "5 Al at 2.34 to 2.69 Å and 3 Ta at 2.62 to 2.78 Å", "nearest_other_atom_there": "Al at 3.28 Å", "nearest_Al_when_it_is_on_its_lattice_site": "8 at 2.71 to 2.86 Å"}, "size_correction_in_the_barrier_eV": -0.1, "by_the_learned_potential_alone": {"barrier_eV": 1.28, "energies_along_the_limiting_hop_without_size_correction_eV": [0.0, 0.38, 1.09, 1.38, 1.04, 0.35, 0.0], "limiting_hop_bows_by_Å": 0.1}}, "structure": {"cell": {"a": 3.836, "c": 8.504}, "sites": [["Ta", "2a", 0, 0, 0], ["Al", "2b", 0, 0, 0.5], ["Al", "4d", 0, 0.5, 0.25]], "relaxed_in": "r²SCAN", "starting_structure": "a measured one from the Crystallography Open Database"}, "ground_state": {"method": "r²SCAN", "program": "dft", "energy_above_hull_meV_per_atom": 0, "magnetic_order": "none"}, "notes_on_the_results": {"notes": ["As the potential relaxes it, without DFT, the interstitial is a pair of Al atoms 2.29 Å apart, in place of one on a site of Al1.", "For the interstitial and the saddle, DFT's energy is that of a structure which the potential relaxed and DFT didn't, since DFT's forces on it were already small.", "On the potential's interstitial and saddle, r²SCAN found forces of 0.07 eV/Å (rms), so small that the energy to be gained by relaxing was only estimated.", "Joining hops into one network in all three directions takes 1.84 eV, by a calculation that rests partly on structures which only the potential relaxed.", "In the supercell the potential has 1.38 eV for the saddle that limits its own easiest path, and on the same structures, with no atom moved, a second potential, PET-OMat, has 1.27 eV.", "The search follows a limited number of forms and hops, and can miss a lower path. Of 3 candidate hops, all were followed to a saddle, and 1 of those proved to be several hops in a row."]}, "run_times": {"this_property": ["The learned potential PET-MAD, relaxations and nudged elastic bands for an interstitial's hops (65 atoms, at least 3 paths, minima and saddles relaxed again with 321 atoms): 6.5 min on 16 vCPUs (AMD EPYC).", "The learned potential PET-MAD, finite-difference Hessian to precondition DFT's steps, 2 runs (65 atoms): 44 to 45 s each on 4 vCPUs (Intel Xeon).", "r²SCAN single point, 2 runs (65 atoms, 75 k-points): 13 to 38 s each on 16 vCPUs (AMD EPYC).", "Together these used 2.0 vCPU-hours."]}}